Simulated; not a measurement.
{"formula": "Ni(H2PO2)2·6H2O", "space_group": "C2/c", "property": "magnetic ordering temperature, exchange couplings and magnons", "method": {"name": "r²SCAN+rVV10 fit to collinear orders' energies, with a classical Monte Carlo", "program": "The DFT code and UppASD 6.0.2", "known_error": "On insulators in our tests, it came within a quarter of the measured ordering temperature for 8 of 17, and was mostly too high."}, "notes": ["These values belong to the calculated collinear order, which may well not be the real one, and another order would have others.", "The couplings are from the energies of collinear orders, with the relaxed crystal held. 13 runs were made, in cells of up to 116 atoms. The k-meshes have 12 to 24 points.", "The model leaves out anisotropy, which can hold a collinear order against a small gain.", "The Curie–Weiss temperature is much rougher than an ordering temperature, and can have the wrong sign where couplings compete.", "A coupling's neighbours are the number of such pairs that an atom of its first site has, on average.", "With the same couplings, quantum spins S would have mean-field and Curie–Weiss temperatures (S + 1)/S times as large as these classical ones.", "For Cr, Mn, Fe and Ni, r²SCAN's couplings are about 1.2 to 2.2 times too strong (judging by Alaei et al., arXiv:2504.15764). Classical spins order too low, which partly hides that in the temperature.", "The remaining notes are on the crystal's structure and ground state.", "Without a U, the gap in r²SCAN+rVV10 of a compound with moments on an open d shell can be several times too narrow.", "r²SCAN+rVV10 can choose the wrong magnetic order, or give one to a crystal that really has none."], "caution": "Some of these results are doubtful; see the notes after them.", "values": {"curie_temperature_K": null, "mean_field_temperature_K": null, "curie_weiss_temperature_K": -0.36, "model_keeps_the_order": false, "magnon_bandwidth_meV": null, "mean_spins_with_what_they_induce_μB": {"Ni": 2.0}, "chief_couplings": [{"pair": "Ni–Ni", "distance_Å": 6.69, "neighbours": 2, "J_meV": -0.02}, {"pair": "Ni–Ni", "distance_Å": 6.81, "neighbours": 2, "J_meV": 0.0}, {"pair": "Ni–Ni", "distance_Å": 7.06, "neighbours": 4, "J_meV": -0.01}, {"pair": "Ni–Ni", "distance_Å": 7.32, "neighbours": 2, "J_meV": 0.0}, {"pair": "Ni–Ni", "distance_Å": 7.47, "neighbours": 2, "J_meV": 0.0}]}, "structure": {"cell": {"a": 9.952, "b": 10.017, "c": 9.985, "beta": 94.14}, "sites": [["Ni", "4e", 0, 0.2225, 0.25], ["H", "8f", 0.0372, 0.176, 0.0023], ["H", "8f", 0.0525, 0.4851, 0.1926], ["H", "8f", 0.0592, 0.0329, 0.8113], ["H", "8f", 0.075, 0.2901, 0.5002], ["H", "8f", 0.128, 0.3913, 0.9324], ["H", "8f", 0.2178, 0.0453, 0.6056], ["H", "8f", 0.2546, 0.2825, 0.1831], ["H", "8f", 0.2585, 0.1723, 0.3013], ["P", "8f", 0.2237, 0.4765, -0.0021], ["O", "4e", 0, 0.0209, 0.25], ["O", "4e", 0, 0.4283, 0.25], ["O", "8f", 0.0412, 0.2092, 0.453], ["O", "8f", 0.1482, 0.4261, 0.5828], ["O", "8f", 0.1711, 0.1087, 0.9237], ["O", "8f", 0.2023, 0.2152, 0.2286]], "relaxed_in": "r²SCAN+rVV10", "starting_structure": "a measured one from the Crystallography Open Database"}, "ground_state": {"method": "r²SCAN+rVV10", "program": "dft", "energy_above_hull_meV_per_atom": 49, "magnetic_order": "ferromagnetic", "kind_of_order_is_decided_in_this_method": false}, "notes_on_the_results": {"notes": ["They are fitted to E = −Σ J e·e over pairs of unit vectors, so a positive J favours parallel spins. There are 5 couplings, out to 7.5 Å, which take in those of longer bonds. The fit misses the energies by 0.00 meV per spin, where those energies span 0.08 meV per spin. One of the orders lies 0.08 meV per spin below the calculated order.", "All of one atom's couplings add up to: Ni −0.09 meV.", "Cooled in UppASD, the model ends in another collinear order, 0.08 meV per spin below this order. In that state the Ni–Ni pairs at 6.69 Å that are parallel in this order have a mean cosine of −1.00, and the Ni–Ni pairs at 7.06 Å that are parallel in this order have a mean cosine of −1.00.", "In a classical Monte Carlo (UppASD) the cooled state orders at 0.20 K, against 0.29 K in mean field. Since that state isn't the collinear order that was calculated, neither of its temperatures is given as a value.", "The remaining notes are on the crystal's structure and ground state.", "Its volume ends 7% smaller than in the measured structure from which it began. The calculation leaves out thermal and zero-point expansion.", "The magnetic order is undecided, since the lowest states are too close to rank with confidence.", "The gap depends on the order: in r²SCAN+rVV10 and on the same k-points, another state, with opposed spins and no net moment, has a gap that is 0.11 eV wider."]}, "run_times": {"this_property": ["r²SCAN+rVV10 single point, 13 runs (spin-polarised): from 7 s (58 atoms, 24 k-points) to 41 s (116 atoms, 12 k-points) on 16 vCPUs, summing to 3.9 min.", "UppASD, classical Heisenberg Monte Carlo temperature scan with the model's ground state (2 spins and 12 couplings per cell, supercells of some thousands of spins): 42 s on 16 vCPUs (AMD EPYC).", "Together these used 74 vCPU-minutes."]}}